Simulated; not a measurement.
{"formula": "Li2BiIrO6", "space_group": "R3", "property": "magnetic ordering temperature, exchange couplings and magnons", "method": {"name": "r²SCAN linear response, with a classical Monte Carlo", "program": "The DFT code and UppASD 6.0.2", "known_error": "On insulators it came within a fifth of the measured ordering temperature for 10 of 16 in our first test, but within a quarter for only 3 of 11 in a second, where it gave 0.5 to 5 times the measured one."}, "notes": ["The spins are turned slightly, with all the electrons free to relax, and the energy is mapped on E = −Σ J e·e over pairs of unit vectors, so a positive J favours parallel spins.", "The response is on a k-mesh of 343 points, with 112 empty bands and a smearing of 0.05 eV.", "Moments on 4d and 5d elements, here Ir, often shrink when they're turned far, which this model leaves out. Of the insulators on which we first tested this response against measurement, only one had such spins.", "The Curie–Weiss temperature is much rougher than an ordering temperature, and can have the wrong sign where couplings compete.", "A coupling's neighbours are the number of such pairs that an atom of its first site has, on average.", "With the same couplings, quantum spins S would have mean-field and Curie–Weiss temperatures (S + 1)/S times as large as these classical ones.", "An element's sites are numbered as they come in the structure.", "The values leave out spin–orbit coupling.", "The remaining notes are on the crystal's structure and ground state.", "The magnetic orders were compared without spin–orbit coupling, which is strong on Ir, and can change which is lowest.", "r²SCAN can choose the wrong magnetic order, or give one to a crystal that really has none."], "caution": "Some of these results are doubtful; see the notes after them.", "values": {"curie_temperature_K": 279, "mean_field_temperature_K": 349, "curie_weiss_temperature_K": 349, "model_keeps_the_order": true, "magnon_bandwidth_meV": 117, "spin_wave_stiffness_meV_Å2": 431, "exchange_stiffness_pJ_per_m": 3.2, "mean_spins_with_what_they_induce_μB": {"Ir": 1.99}, "chief_couplings": [{"pair": "Ir–Ir", "distance_Å": 5.21, "neighbours": 6, "J_meV": 6.44}, {"pair": "Ir–Ir", "distance_Å": 5.53, "neighbours": 6, "J_meV": 7.6}, {"pair": "Ir–Ir", "distance_Å": 7.59, "neighbours": 6, "J_meV": 1.74}, {"pair": "Ir–Ir", "distance_Å": 9.02, "neighbours": 6, "J_meV": -0.72}, {"pair": "Ir–Ir", "distance_Å": 9.21, "neighbours": 6, "J_meV": -0.23}, {"pair": "Ir–Ir", "distance_Å": 9.21, "neighbours": 6, "J_meV": -0.1}]}, "structure": {"cell": {"a": 5.206, "c": 13.912}, "sites": [["Li", "3a", 0, 0, 0], ["Li", "3a", 0, 0, 0.498], ["Bi", "3a", 0, 0, 0.2147], ["Ir", "3a", 0, 0, 0.7057], ["O", "9b", 0.0183, 0.3244, 0.7753], ["O", "9b", 0.0165, 0.7185, 0.616]], "relaxed_in": "r²SCAN", "starting_structure": "a calculated one from the Alexandria database"}, "ground_state": {"method": "r²SCAN", "program": "dft", "energy_above_hull_meV_per_atom": 43, "magnetic_order": "ferromagnetic"}, "notes_on_the_results": {"notes": ["In this calculation it is an insulator, with a gap of 0.16 eV. That is judged on a k-mesh, between whose points so narrow a gap may close. The moment on O1 (0.17 μB) counts as induced, and not as a spin.", "All of one atom's couplings add up to: Ir +90.2 meV. The model fades them out between 7 and 14 Å, and each sum is of the faded ones, though the chief couplings are given whole.", "In the model this order is stable against every small turn, so no spiral, canting or other order lies lower.", "The magnons are from linear spin-wave theory without anisotropy. Their stiffness is the geometric mean of three principal values that run from 360 to 620 meV Å².", "In our tests this response put near neighbours' couplings up to about 4 meV too far in favour of the order that it started from. With couplings as weak as these, that can decide whether the order is stable, and raise its temperature and its magnons' energies and speeds.", "The remaining notes are on the crystal's structure and ground state.", "Without a U, the gap in r²SCAN of a compound with moments on an open d shell can be several times too narrow."]}, "run_times": {"this_property": ["r²SCAN single point (10 atoms, 5×5×5 k-mesh, spin-polarised, light settings): 9 s on 4 vCPUs (Intel Xeon).", "r²SCAN single point with exchange couplings (10 atoms, 7×7×7 k-mesh, spin-polarised): 1.9 min on 16 vCPUs (Intel Xeon).", "UppASD, classical Heisenberg Monte Carlo temperature scan with the model's ground state and spin waves (1 spin and 55 couplings per cell, supercells of some thousands of spins): 30 s on 16 vCPUs (AMD EPYC).", "Together these used 40 vCPU-minutes."]}}